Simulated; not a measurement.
{"material": "Si₀.₀₆₂₅Ge₀.₉₃₇₅/Si on Si(001)", "family": "junctions of silicon, germanium and tin", "design": {"substrate": "Si", "face": "001", "first": "Si0.0625Ge0.9375", "second": "Si"}, "junction": "Si₀.₀₆₂₅Ge₀.₉₃₇₅/Si on Si(001)", "substrate": "Si", "face": "001", "method": "VASP. Each layer is strained to the substrate's lattice and relaxed in r²SCAN+rVV10. Its band edges are HSE06's, plus the shift that spin–orbit coupling gives the valence edge in r²SCAN. A superlattice of the two, relaxed in r²SCAN, lines them up. An alloy's conduction edge is the centre of its lowest unfolded valley. Its valence edge comes from the centre of its cell's three top levels, split again by the standard three-band formula, with its parents' calculated splitting under this strain and the cell's own strength of spin–orbit coupling.", "check_against_measurements": {"summary": "Against 19 measured junctions on (001), the barrier for holes missed by 0.10 eV on average, which passed narrowly. Most were measured by only one laboratory each, 17 have pure silicon as one side, and only three differ in tin, by up to 10%. The four barriers for electrons all join silicon to alloys with at most 35% germanium, so those in germanium-rich or tin alloys are unchecked, as are junctions of germanium with its tin alloys, the (110) face and the gaps.", "properties": {"barrier for holes": {"bar": "met", "least_change_taken_as_resolved": "0.2 eV"}, "barrier for electrons": {"bar": "missed, with only four measured junctions against the six needed, though those were 0.05 eV off on average", "least_change_taken_as_resolved": "0.2 eV"}}}, "limits": "The atoms are at rest and the interfaces abrupt. Each layer is taken as coherent and uniform, whether or not it could be grown so. This method's gaps are mostly too small, by up to about 0.3 eV in cubic III–V compounds, 0.5 in cubic II–VI ones and 0.9 in ZnO, so it can close a narrow gap that is really open. Against the centre of the top levels in cells of 256 atoms, in r²SCAN without spin–orbit coupling, an alloy's valence edge was mostly within 0.04 eV, but up to 0.12 too low in alloys of very unlike anions, whose highest, partly localised level lay up to 0.18 above it. The small cell also mixes the valleys, so the conduction edge can lie 0.3 eV above the cell's lowest level, and is then uncertain by about 0.1.", "definition": "A barrier is the step in energy that a carrier meets in passing from the first layer into the second, as the mean of the superlattice's two interfaces. For electrons it is the second layer's conduction edge less the first's, and for holes the first layer's valence edge less the second's.", "barriers_eV": {"HSE06": {"electrons": -0.36, "holes": 0.907}, "HSE06 with spin–orbit coupling": {"electrons": -0.36, "holes": 0.984}}, "alignment_as_calculated": "of type II, with electrons in the second layer and holes in the first, whose edges lie 0.14 eV apart (within the method's error of touching)", "first_layer": {"material": "Si0.0625Ge0.9375", "cell": "one special quasirandom structure of 32 atoms", "unstrained_a_by_Vegards_law_A": 5.637, "mean_strain_in_plane_percent": -3.64, "strain_along_growth_axis_percent": 2.61, "mean_tensile_stress_in_plane_GPa": -6.0, "mean_bond_lengths_A": {"Ge–Ge": 2.409, "Si–Ge": 2.371}, "band_gap_eV": {"HSE06": 0.591, "HSE06 with spin–orbit coupling": 0.498}, "HSE06_valleys_above_conduction_edge_eV": {"Δ": [0.0, 0.0, 0.6], "L": [0.18, 0.18, 0.18, 0.18], "X": [0.19, 0.19, 0.73], "Γ": [0.77]}, "splitting_of_top_two_valence_bands_from_its_parents_under_this_strain_eV": 0.151, "small_cells_own_highest_level_above_the_valence_edge_eV": 0.004, "structure_before_relaxing": {"cell_A": [[7.682, 0.0, 0.0], [0.0, 7.682, 0.0], [0.0, 0.0, 11.674]], "symbols": ["Ge", "Si", "Ge", "Ge", "Ge", "Ge", "Ge", "Ge", "Ge", "Ge", "Ge", "Ge", "Ge", "Ge", "Ge", "Ge", "Ge", "Ge", "Ge", "Ge", "Ge", "Ge", "Ge", "Si", "Ge", "Ge", "Ge", "Ge", "Ge", "Ge", "Ge", "Ge"], "positions_A": [[0.0, 0.0, 0.73], [1.92, 0.0, 2.189], [1.92, 1.92, 3.648], [0.0, 1.92, 5.107], [0.0, 0.0, 6.566], [1.92, 0.0, 8.026], [1.92, 1.92, 9.485], [0.0, 1.92, 10.944], [0.0, 3.841, 0.73], [1.92, 3.841, 2.189], [1.92, 5.762, 3.648], [0.0, 5.762, 5.107], [0.0, 3.841, 6.566], [1.92, 3.841, 8.026], [1.92, 5.762, 9.485], [0.0, 5.762, 10.944], [3.841, 0.0, 0.73], [5.762, 0.0, 2.189], [5.762, 1.92, 3.648], [3.841, 1.92, 5.107], [3.841, 0.0, 6.566], [5.762, 0.0, 8.026], [5.762, 1.92, 9.485], [3.841, 1.92, 10.944], [3.841, 3.841, 0.73], [5.762, 3.841, 2.189], [5.762, 5.762, 3.648], [3.841, 5.762, 5.107], [3.841, 3.841, 6.566], [5.762, 3.841, 8.026], [5.762, 5.762, 9.485], [3.841, 5.762, 10.944]]}, "structure_after_relaxing": {"cell_A": [[7.682, 0.0, 0.0], [0.0, 7.682, 0.0], [0.0, 0.0, 11.568]], "symbols": ["Ge", "Si", "Ge", "Ge", "Ge", "Ge", "Ge", "Ge", "Ge", "Ge", "Ge", "Ge", "Ge", "Ge", "Ge", "Ge", "Ge", "Ge", "Ge", "Ge", "Ge", "Ge", "Ge", "Si", "Ge", "Ge", "Ge", "Ge", "Ge", "Ge", "Ge", "Ge"], "positions_A": [[0.027, 0.0, 0.748], [1.926, 0.004, 2.162], [1.921, 1.894, 3.59], [0.005, 1.917, 5.053], [0.001, 0.004, 6.512], [1.924, 0.005, 7.96], [1.947, 1.92, 9.424], [0.003, 1.916, 10.852], [-0.0, 3.841, 0.723], [1.926, 3.838, 2.162], [1.925, 5.789, 3.586], [0.005, 5.765, 5.054], [0.004, 3.837, 6.507], [1.924, 3.836, 7.961], [1.921, 5.762, 9.4], [0.003, 5.767, 10.852], [3.814, 0.026, 0.723], [5.757, 0.003, 2.163], [5.761, 1.92, 3.615], [3.836, 1.917, 5.055], [3.84, 0.001, 6.507], [5.758, 0.005, 7.959], [5.734, 1.916, 9.429], [3.837, 1.915, 10.852], [3.841, 3.814, 0.698], [5.756, 3.838, 2.162], [5.757, 5.761, 3.61], [3.836, 5.765, 5.056], [3.837, 3.84, 6.503], [5.758, 3.836, 7.96], [5.762, 5.766, 9.404], [3.838, 5.766, 10.852]]}}, "second_layer": {"material": "Si", "cell": "four atoms", "unstrained_a_by_Vegards_law_A": 5.432, "mean_strain_in_plane_percent": 0.0, "strain_along_growth_axis_percent": 0.0, "mean_tensile_stress_in_plane_GPa": 0.0, "mean_bond_lengths_A": {"Si–Si": 2.352}, "band_gap_eV": {"HSE06": 1.138, "HSE06 with spin–orbit coupling": 1.123}, "HSE06_valleys_above_conduction_edge_eV": {"Δ": [-0.0, -0.0, 0.0], "X": [0.15, 0.15, 0.15], "L": [1.1, 1.1, 1.1, 1.1], "Γ": [2.18]}, "r2SCAN_splitting_of_top_two_valence_bands_eV": 0.0, "structure_before_relaxing": {"cell_A": [[3.841, 0.0, 0.0], [0.0, 3.841, 0.0], [0.0, 0.0, 5.432]], "symbols": ["Si", "Si", "Si", "Si"], "positions_A": [[0.0, 0.0, 0.679], [1.92, 0.0, 2.037], [1.92, 1.92, 3.395], [0.0, 1.92, 4.753]]}, "structure_after_relaxing": {"cell_A": [[3.841, 0.0, 0.0], [0.0, 3.841, 0.0], [0.0, 0.0, 5.432]], "symbols": ["Si", "Si", "Si", "Si"], "positions_A": [[0.0, 0.0, 0.679], [1.92, 0.0, 2.037], [1.92, 1.92, 3.395], [0.0, 1.92, 4.753]]}}, "superlattice_before_relaxing": {"cell_A": [[7.682, 0.0, 0.0], [0.0, 7.682, 0.0], [0.0, 0.0, 33.649]], "symbols": ["Ge", "Si", "Ge", "Ge", "Ge", "Ge", "Ge", "Ge", "Ge", "Ge", "Ge", "Ge", "Ge", "Ge", "Ge", "Ge", "Ge", "Ge", "Ge", "Ge", "Ge", "Ge", "Ge", "Si", "Ge", "Ge", "Ge", "Ge", "Ge", "Ge", "Ge", "Ge", "Ge", "Si", "Ge", "Ge", "Ge", "Ge", "Ge", "Ge", "Ge", "Ge", "Ge", "Ge", "Ge", "Ge", "Ge", "Ge", "Si", "Si", "Si", "Si", "Si", "Si", "Si", "Si", "Si", "Si", "Si", "Si", "Si", "Si", "Si", "Si", "Si", "Si", "Si", "Si", "Si", "Si", "Si", "Si", "Si", "Si", "Si", "Si", "Si", "Si", "Si", "Si", "Si", "Si", "Si", "Si", "Si", "Si", "Si", "Si", "Si", "Si", "Si", "Si", "Si", "Si", "Si", "Si"], "positions_A": [[0.027, 0.0, 0.748], [1.926, 0.004, 2.162], [1.921, 1.894, 3.59], [0.005, 1.917, 5.053], [0.001, 0.004, 6.512], [1.924, 0.005, 7.96], [1.947, 1.92, 9.424], [0.003, 1.916, 10.852], [7.682, 3.841, 0.723], [1.926, 3.838, 2.162], [1.925, 5.789, 3.586], [0.005, 5.765, 5.054], [0.004, 3.837, 6.507], [1.924, 3.836, 7.961], [1.921, 5.762, 9.4], [0.003, 5.767, 10.852], [3.814, 0.026, 0.723], [5.757, 0.003, 2.163], [5.761, 1.92, 3.615], [3.836, 1.917, 5.055], [3.84, 0.001, 6.507], [5.758, 0.005, 7.959], [5.734, 1.916, 9.429], [3.837, 1.915, 10.852], [3.841, 3.814, 0.698], [5.756, 3.838, 2.162], [5.757, 5.761, 3.61], [3.836, 5.765, 5.056], [3.837, 3.84, 6.503], [5.758, 3.836, 7.96], [5.762, 5.766, 9.404], [3.838, 5.766, 10.852], [0.027, 0.0, 12.316], [1.926, 0.004, 13.731], [1.921, 1.894, 15.159], [0.005, 1.917, 16.622], [7.682, 3.841, 12.291], [1.926, 3.838, 13.731], [1.925, 5.789, 15.154], [0.005, 5.765, 16.623], [3.814, 0.026, 12.292], [5.757, 0.003, 13.731], [5.761, 1.92, 15.183], [3.836, 1.917, 16.623], [3.841, 3.814, 12.267], [5.756, 3.838, 13.731], [5.757, 5.761, 15.179], [3.836, 5.765, 16.624], [0.0, 0.0, 18.032], [1.92, 0.0, 19.39], [1.92, 1.92, 20.748], [0.0, 1.92, 22.106], [0.0, 0.0, 23.464], [1.92, 0.0, 24.822], [1.92, 1.92, 26.18], [0.0, 1.92, 27.538], [0.0, 0.0, 28.896], [1.92, 0.0, 30.254], [1.92, 1.92, 31.612], [0.0, 1.92, 32.97], [0.0, 3.841, 18.032], [1.92, 3.841, 19.39], [1.92, 5.762, 20.748], [0.0, 5.762, 22.106], [0.0, 3.841, 23.464], [1.92, 3.841, 24.822], [1.92, 5.762, 26.18], [0.0, 5.762, 27.538], [0.0, 3.841, 28.896], [1.92, 3.841, 30.254], [1.92, 5.762, 31.612], [0.0, 5.762, 32.97], [3.841, 0.0, 18.032], [5.762, 0.0, 19.39], [5.762, 1.92, 20.748], [3.841, 1.92, 22.106], [3.841, 0.0, 23.464], [5.762, 0.0, 24.822], [5.762, 1.92, 26.18], [3.841, 1.92, 27.538], [3.841, 0.0, 28.896], [5.762, 0.0, 30.254], [5.762, 1.92, 31.612], [3.841, 1.92, 32.97], [3.841, 3.841, 18.032], [5.762, 3.841, 19.39], [5.762, 5.762, 20.748], [3.841, 5.762, 22.106], [3.841, 3.841, 23.464], [5.762, 3.841, 24.822], [5.762, 5.762, 26.18], [3.841, 5.762, 27.538], [3.841, 3.841, 28.896], [5.762, 3.841, 30.254], [5.762, 5.762, 31.612], [3.841, 5.762, 32.97]]}, "superlattice_after_relaxing": {"cell_A": [[7.682, 0.0, 0.0], [0.0, 7.682, 0.0], [0.0, 0.0, 33.649]], "symbols": ["Ge", "Si", "Ge", "Ge", "Ge", "Ge", "Ge", "Ge", "Ge", "Ge", "Ge", "Ge", "Ge", "Ge", "Ge", "Ge", "Ge", "Ge", "Ge", "Ge", "Ge", "Ge", "Ge", "Si", "Ge", "Ge", "Ge", "Ge", "Ge", "Ge", "Ge", "Ge", "Ge", "Si", "Ge", "Ge", "Ge", "Ge", "Ge", "Ge", "Ge", "Ge", "Ge", "Ge", "Ge", "Ge", "Ge", "Ge", "Si", "Si", "Si", "Si", "Si", "Si", "Si", "Si", "Si", "Si", "Si", "Si", "Si", "Si", "Si", "Si", "Si", "Si", "Si", "Si", "Si", "Si", "Si", "Si", "Si", "Si", "Si", "Si", "Si", "Si", "Si", "Si", "Si", "Si", "Si", "Si", "Si", "Si", "Si", "Si", "Si", "Si", "Si", "Si", "Si", "Si", "Si", "Si"], "positions_A": [[0.028, -0.001, 0.722], [1.92, -0.0, 2.154], [1.92, 1.893, 3.58], [0.005, 1.917, 5.048], [0.0, 0.006, 6.511], [1.924, 0.006, 7.96], [1.948, 1.92, 9.428], [0.003, 1.915, 10.858], [7.683, 3.842, 0.696], [1.92, 3.842, 2.154], [1.921, 5.789, 3.582], [0.005, 5.765, 5.055], [0.005, 3.835, 6.507], [1.924, 3.835, 7.962], [1.921, 5.762, 9.403], [0.004, 5.767, 10.858], [3.813, 0.0, 0.72], [5.762, -0.001, 2.154], [5.762, 1.921, 3.604], [3.836, 1.918, 5.047], [3.84, 0.001, 6.504], [5.758, 0.006, 7.959], [5.734, 1.916, 9.432], [3.837, 1.915, 10.857], [3.84, 3.84, 0.694], [5.761, 3.842, 2.153], [5.761, 5.762, 3.606], [3.836, 5.765, 5.05], [3.837, 3.84, 6.5], [5.758, 3.836, 7.961], [5.761, 5.766, 9.408], [3.838, 5.766, 10.858], [0.028, 0.001, 12.325], [1.927, 0.005, 13.741], [1.922, 1.893, 15.173], [0.006, 1.916, 16.644], [7.682, 3.841, 12.3], [1.927, 3.837, 13.741], [1.928, 5.789, 15.164], [0.006, 5.766, 16.634], [3.814, 0.028, 12.299], [5.756, 0.004, 13.743], [5.761, 1.92, 15.199], [3.835, 1.916, 16.647], [3.841, 3.813, 12.274], [5.755, 3.837, 13.742], [5.755, 5.762, 15.19], [3.835, 5.766, 16.646], [0.001, -0.002, 18.044], [1.919, -0.001, 19.397], [1.92, 1.921, 20.751], [-0.001, 1.921, 22.107], [-0.001, 0.0, 23.464], [1.921, 0.0, 24.821], [1.921, 1.921, 26.178], [-0.001, 1.921, 27.534], [-0.0, 0.0, 28.889], [1.92, -0.001, 30.244], [1.918, 1.92, 31.599], [0.005, 1.915, 32.957], [0.007, 3.843, 18.036], [1.92, 3.842, 19.395], [1.92, 5.761, 20.753], [-0.001, 5.761, 22.107], [-0.0, 3.841, 23.464], [1.921, 3.841, 24.82], [1.921, 5.761, 26.178], [-0.001, 5.761, 27.535], [-0.002, 3.841, 28.893], [1.92, 3.841, 30.246], [1.92, 5.762, 31.601], [0.004, 5.768, 32.955], [3.84, -0.0, 18.049], [5.763, -0.001, 19.394], [5.762, 1.923, 20.747], [3.842, 1.921, 22.106], [3.842, 0.0, 23.463], [5.761, -0.0, 24.821], [5.761, 1.921, 26.177], [3.842, 1.921, 27.535], [3.841, -0.0, 28.889], [5.762, -0.001, 30.245], [5.764, 1.914, 31.608], [3.837, 1.914, 32.953], [3.834, 3.841, 18.04], [5.763, 3.842, 19.383], [5.762, 5.759, 20.748], [3.842, 5.761, 22.107], [3.841, 3.841, 23.464], [5.761, 3.841, 24.821], [5.761, 5.761, 26.177], [3.842, 5.761, 27.535], [3.843, 3.841, 28.893], [5.762, 3.842, 30.256], [5.761, 5.768, 31.61], [3.836, 5.767, 32.954]]}, "run_times": ["r²SCAN+rVV10 relaxation of a strained layer in VASP, 2 runs (4 to 32 atoms): 43 to 1,599 s each on 16 vCPUs (AMD EPYC).", "r²SCAN and HSE06 levels of a strained layer in VASP, 2 runs (4 to 32 atoms): 32 to 3,093 s each on 16 vCPUs (AMD EPYC, Intel Xeon).", "r²SCAN levels of a strained layer, without and with spin–orbit coupling, in VASP, 2 runs (4 to 32 atoms): 29 to 957 s each on 16 vCPUs (AMD EPYC, Intel Xeon).", "r²SCAN relaxation of the superlattice in VASP (96 atoms): 473 s on 60 vCPUs (Intel Xeon)."]}